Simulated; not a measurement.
{"formula": "YS2", "space_group": "P2_1/c", "property": "dielectric response", "method": {"name": "r²SCAN perturbation theory, at 0 K", "program": "dft", "known_error": "In our tests against measurements, in r²SCAN, electronic permittivities of main-group and closed-shell compounds were typically 4% too high (65 crystals), and static ones from 20 to 40 were 16% off (20, mostly measured at room temperature)."}, "notes": ["In our tests on crystals that have gaps under 1.5 eV and no Pb or Bi, the electronic permittivity was up to 40% off.", "The indices and the reflectance, at normal incidence, hold well below the gap and above the vibrations, and the polarisability is by Clausius and Mossotti's relation. A single permittivity is a mean over directions, and the single index and the reflectance follow from the mean electronic permittivity. The principal indices are listed lowest first, and the birefringence is their spread.", "Tensors have x along a and y in the plane of a and b, and a Born tensor is that of the atom at its site's listed position, with a row for each direction of the field. An element's sites are numbered in the structure's order.", "The listed frequencies are harmonic, at Γ and transverse, with each degenerate set given once. Stability away from Γ wasn't calculated."], "caution": "Some of these results are doubtful; see the notes after them.", "values": {"static_permittivity": 21.0, "electronic_permittivity": 8.62, "ionic_permittivity": 12.4, "refractive_index": 2.94, "principal_refractive_indices": [2.681, 2.906, 3.195], "birefringence": 0.514, "reflectance_below_the_gap": 0.242, "electronic_polarisability_Å3_per_formula_unit": 10.4, "static_permittivity_tensor": [[16.6, 0, -0.7], [0, 21.3, 0], [-0.7, 0, 25.0]], "electronic_permittivity_tensor": [[7.19, 0, 0.07], [0, 8.45, 0], [0.07, 0, 10.2]], "born_charges_e": [{"site": "Y", "mean": 3.98, "tensor": [[4.14, 0.3, 0.13], [0.12, 3.88, 0.31], [0.12, 0.01, 3.92]]}, {"site": "S1", "mean": -2.56, "tensor": [[-2.17, -0.04, -0.02], [0.09, -2.71, -0.1], [-0.04, -0.19, -2.81]]}, {"site": "S2", "mean": -1.42, "tensor": [[-1.98, -0.28, -0.11], [-0.23, -1.17, -1.12], [-0.08, -1.43, -1.1]]}], "infrared_active_frequencies_cm-1": [98, 103, 121, 134, 147, 164, 165, 184, 195, 221, 233, 249, 252, 282, 304], "permittivity_that_each_adds": [0.17, 0.59, 1.74, 0.78, 1.57, 1.93, 1.5, 0.0, 0.01, 2.19, 0.54, 0.4, 0.88, 0.04, 0.05], "other_optical_frequencies_cm-1": [84, 87, 106, 120, 182, 184, 196, 219, 240, 264, 269, 272, 282, 301, 315, 320, 385, 401], "highest_polar_longitudinal_frequency_cm-1": 319}, "structure": {"cell": {"a": 7.896, "b": 3.908, "c": 7.86, "beta": 90.22}, "sites": [["Y", "4e", 0.2245, 0.2118, 0.371], ["S", "4e", 0.1312, 0.7377, 0.1259], ["S", "4e", 0.4964, 0.6602, 0.3894]], "relaxed_in": "r²SCAN", "starting_structure": "a calculated one from the Alexandria database"}, "ground_state": {"method": "r²SCAN", "program": "dft", "energy_above_hull_meV_per_atom": 17, "magnetic_order": "none"}, "notes_on_the_results": {"notes": ["The k-mesh may be coarse for the vibrations. It wasn't refined further, since a small error in their forces would change the static permittivity by under 4%.", "The least direct gap is only 1.48 eV in r²SCAN, whose gaps are usually too narrow, so the electronic permittivity and the figures that grow with it may be too large. In our tests r²SCAN's ε∞ was 7% above measurement in GaAs, but 29% in Cu₂O, whose band edge has d states.", "Of the 12.4 that the ions add to the mean permittivity, 2.19 comes from the vibration at 221 cm⁻¹ (kinetic energy 61% S and 39% Y), 1.93 from that at 164 cm⁻¹ (88% S and 12% Y) and 1.74 from that at 121 cm⁻¹ (82% S and 18% Y). The lowest vibration that adds 0.1 or more is at 98 cm⁻¹ (85% Y and 15% S), and adds 0.17. The polar vibrations' mean frequency, weighted by what each adds and taken over inverse squares, is 156 cm⁻¹.", "The lowest optical vibration's kinetic energy is 94% Y, and the highest one's 100% S.", "The structure's symmetry forbids piezoelectricity.", "The remaining notes are on the crystal's structure and ground state.", "Another structure of this formula, one from OQMD in space group C2/m, lies 14 meV per atom below the crystal.", "At its size, the gap in r²SCAN is typically 20 to 40% too narrow, by our tests, and can be under half the real one."]}, "run_times": {"this_property": ["r²SCAN DFPT Γ-point phonons, permittivity and Born charges with their ground state (12 atoms, 90 k-points, 960-point k-mesh for the density and further k-points of its own for the field's response): 3.1 min on 16 vCPUs (Intel Xeon)."]}}